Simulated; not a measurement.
{"material": "Zr₂Si on diamond(001)", "family": "contacts to diamond", "design": {"semiconductor": "diamond", "face": "(001)", "contact": "Zr2Si", "termination": null}, "name": "Zr₂Si on diamond(001)", "semiconductor": "diamond", "semiconductor_face": "(001)", "contact": "Zr2Si", "contact_structure": "relaxed from COD 2310931", "contact_space_group": "I4/mcm", "spin": "none, so any magnetic order is left out", "terminating_element": null, "segregated_element": null, "method": "Periodic cells of alternating semiconductor and contact, each with two interfaces and its own orientation of the contact, which takes the strain. The learned potential PET-MAD chose each cell's endings and arrangement. Our DFT code then relaxed all but the semiconductor's middle in r²SCAN (PAW, 480 eV). A barrier joins r²SCAN's Fermi level to the bulk's HSE06 band edges through the electrostatic potential in that middle, with spin–orbit coupling in the valence edge. It and the interface energy are means of the cell's two interfaces. The interface energy is against the bulk semiconductor and the strained contact, whose strain energy is the learned potential's, at the chemical potentials given, which are in the middle of any range that is left free, and against the pure element for any added atoms. That with no reservoir has each cell at the potentials that favour it least, of those that the two crystals allow. A relaxation has settled once its forces are under 0.12 eV/Å and the next step promises under 0.03 eV, or once they are under 0.35 eV/Å and two steps have gained under 0.03 eV.", "check_against_measurements": {"summary": "This method failed its comparison with measurements on such contacts. Against published hole barriers of 38 contacts on bare or terminated diamond, it was 0.62 eV off (root mean square), and 0.31 eV too high on average. The difference between two contacts or terminations was 0.66 eV off, which ties with the 0.67 eV of predicting none. Compounds and interface energies are unchecked. That comparison came before terminated faces were made to keep their order, and a rerun of most of those cases was no better. The calculated gap is 5.30 eV, against a measured 5.47 (as quoted by Baumann and Nemanich, Journal of Applied Physics 83, 2072, 1998). So these values are this method's, and aren't known to be a real contact's.", "properties": {}}, "notes": ["every interface is clean and at 0 K; the search lets the outer 3 to 4 Å of each crystal mix, which for a reactive metal can take up most or all of the contact, as that may be only 11 Å thick", "the search is short and can miss the lowest arrangement, and the barriers have no image lowering or band bending", "the k-mesh is shifted to leave out the zone's centre, so states at a band's very edge aren't sampled; a negative barrier means that the Fermi level lies in the band, and its size is rough", "VASP supplied the band edges' small steps from the k-mesh to the true extrema, and the spin–orbit shift"], "caution": "Some of these results are doubtful; see the notes after them.", "electron_barrier_eV": 3.97, "hole_barrier_eV": 1.33, "hse06_band_gap_eV": 5.3, "interface_energy_J_per_m2": 3.58, "interface_energy_with_no_reservoir_J_per_m2": 3.69, "values_are": "means over the cells", "cells_without_a_result": 0, "barrier_standard_error_eV": 0.07, "barrier_standard_error_is": "from the 0.14 eV by which such a contact's cells usually scatter", "chemical_potentials_against_the_elements_eV": {"C": 0.0, "Zr": -0.63, "Si": -1.25}, "cells": [{"contact_face": "(310)", "contact_strains_percent": [-3.9, -4.9], "area_angstrom2": 50.7, "formula": "C175Si12Zr24", "electron_barrier_eV": 4.0, "hole_barrier_eV": 1.3, "interface_energy_J_per_m2": 3.27, "k_mesh": [6, 4, 1], "largest_force_eV_per_angstrom": 0.303, "relaxation_settled": true, "thickest_mixed_layer_angstrom": 0.0, "contact_atoms": 36, "contact_atoms_over_3.6_angstrom_from_the_semiconductors": 23, "structure_from_the_learned_potential": {"lattice_angstrom": [[-5.035, 0.0, 0.0], [-2.518, -10.071, 0.0], [-1.292, 0.918, 32.815]], "species": ["Zr", "Zr", "Si", "Si", "Zr", "Zr", "Zr", "Zr", "Si", "Si", "Zr", "Zr", "C", "C", "C", "C", "C", "C", "C", "C", "C", "C", "C", "C", "C", "C", "C", "C", "C", "C", "C", "C", "C", "C", "C", "C", "C", "C", "C", "C", "C", "C", "C", "C", "C", "C", "C", "C", "C", "C", "C", "C", "C", "C", "C", "C", "C", "C", "C", "C", "C", "C", "C", "C", "C", "C", "C", "C", "C", "C", "C", "C", "C", "C", "C", "C", "C", "C", "C", "C", "C", "C", "C", "C", "C", "C", "C", "C", "C", "C", "C", "C", "C", "C", "C", "C", "C", "C", "C", "C", "C", "C", "C", "C", "C", "C", "C", "C", "C", "C", "C", "C", "C", "C", "C", "C", "C", "C", "C", "C", "C", "C", "C", "C", "C", "C", "C", "C", "C", "C", "C", "C", "C", "C", "C", "C", "C", "C", "C", "C", "C", "C", "C", "C", "C", "C", "C", "C", "C", "C", "C", "C", "C", "C", "C", "C", "C", "C", "C", "C", "C", "C", "C", "C", "C", "C", "C", "C", "C", "C", "C", "C", "C", "C", "C", "C", "C", "C", "C", "C", "C", "C", "C", "C", "C", "C", "C", "Zr", "Zr", "Si", "Si", "Zr", "Zr", "Zr", "Zr", "Si", "Si", "Zr", "Zr", "Zr", "Zr", "Si", "Si", "Zr", "Zr", "Zr", "Zr", "Si", "Si", "Zr", "Zr"], "cartesian_positions_angstrom": [[-6.259, -7.278, -13.756], [-3.745, -0.524, -13.746], [-2.49, -2.974, -13.505], [-5.012, -2.974, -13.504], [-3.754, -5.442, -13.278], [-3.731, -8.726, -13.079], [-1.241, -1.186, -11.636], [-1.239, -4.56, -11.629], [-2.525, -7.015, -11.281], [-4.98, -7.043, -11.252], [-3.756, -2.84, -11.055], [-6.279, -9.497, -10.941], [-3.693, -8.572, -10.548], [-4.992, -1.259, -9.851], [-2.536, -1.227, -9.838], [-2.497, -4.257, -9.677], [-5.032, -4.271, -9.68], [-2.477, -5.883, -9.665], [-5.04, -5.913, -9.65], [-1.241, -1.267, -9.017], [-3.772, -1.27, -8.977], [-3.327, -8.74, -8.982], [-3.773, -3.902, -8.868], [-1.248, -3.911, -8.859], [-6.681, -8.769, -8.853], [-3.748, -6.191, -8.855], [-6.29, -6.206, -8.82], [-3.73, -10.046, -8.12], [-1.253, -2.566, -8.078], [-3.723, -7.506, -8.065], [-6.327, -7.528, -8.034], [-3.768, -2.565, -8.036], [-6.34, -10.024, -8.035], [-3.764, -5.052, -7.866], [-6.289, -5.051, -7.852], [-5.028, -10.031, -7.218], [-5.026, -7.571, -7.172], [-2.51, -2.527, -7.154], [-5.031, -2.536, -7.156], [-0.012, -0.023, -7.138], [-2.518, -7.506, -7.095], [-5.029, -5.038, -7.024], [-2.511, -5.036, -7.013], [-2.52, -1.246, -6.284], [-5.032, -8.814, -6.276], [-2.517, -8.808, -6.248], [-5.039, -1.269, -6.259], [-2.509, -3.76, -6.198], [-5.036, -3.763, -6.203], [-5.03, -6.313, -6.205], [-2.517, -6.301, -6.172], [-6.291, -8.813, -5.359], [-3.776, -1.255, -5.36], [-1.26, -1.258, -5.367], [-3.773, -8.806, -5.366], [-3.774, -3.755, -5.328], [-1.254, -3.762, -5.322], [-6.287, -6.305, -5.313], [-3.78, -6.305, -5.309], [-3.775, 0.003, -4.464], [-1.26, 0.008, -4.47], [-1.259, -2.513, -4.453], [-3.776, -7.561, -4.444], [-3.775, -2.509, -4.449], [-6.294, -7.557, -4.449], [-6.291, -5.029, -4.444], [-3.778, -5.027, -4.441], [-5.036, -10.071, -3.561], [-5.036, -7.553, -3.561], [-5.036, -5.036, -3.561], [-2.518, -10.071, -3.561], [-2.518, -7.553, -3.561], [-2.518, -5.036, -3.561], [-2.518, -2.518, -3.561], [-5.036, -2.518, -3.561], [-5.036, -8.812, -2.67], [-5.036, -6.294, -2.67], [-5.036, -3.777, -2.67], [-2.518, -8.812, -2.67], [-2.518, -6.294, -2.67], [-2.518, -3.777, -2.67], [-2.518, -1.259, -2.67], [-5.036, -1.259, -2.67], [-1.259, -1.259, -1.78], [-3.777, -8.812, -1.78], [-3.777, -6.294, -1.78], [-3.777, -1.259, -1.78], [-6.294, -8.812, -1.78], [-6.294, -6.294, -1.78], [-1.259, -3.777, -1.78], [-3.777, -3.777, -1.78], [-3.777, -10.071, -0.89], [-3.777, -7.553, -0.89], [-3.777, -5.036, -0.89], [-3.777, 0.0, -0.89], [-6.294, -7.553, -0.89], [-6.294, -5.036, -0.89], [-1.259, -2.518, -0.89], [-3.777, -2.518, -0.89], [-5.036, -2.518, 0.0], [-2.518, -10.071, 0.0], [-2.518, -7.553, 0.0], [-2.518, -2.518, 0.0], [-5.036, -10.071, 0.0], [-5.036, -7.553, 0.0], [-5.036, -5.036, 0.0], [-2.518, -5.036, 0.0], [-5.036, -1.259, 0.89], [-2.518, -8.812, 0.89], [-2.518, -6.294, 0.89], [-2.518, -1.259, 0.89], [-5.036, -8.812, 0.89], [-5.036, -6.294, 0.89], [-5.036, -3.777, 0.89], [-2.518, -3.777, 0.89], [-3.777, -3.777, 1.78], [-3.777, -1.259, 1.78], [-6.294, -8.812, 1.78], [-1.259, -3.777, 1.78], [-1.259, -1.259, 1.78], [-3.777, -8.812, 1.78], [-3.777, -6.294, 1.78], [-6.294, -6.294, 1.78], [-3.777, -2.518, 2.67], [-6.294, -10.071, 2.67], [-6.294, -7.553, 2.67], [-1.259, -2.518, 2.67], [-3.777, -10.071, 2.67], [-3.777, -7.553, 2.67], [-3.777, -5.036, 2.67], [-1.259, -5.036, 2.67], [-2.518, -5.036, 3.561], [-2.518, -2.518, 3.561], [-5.036, -10.071, 3.561], [-5.036, -5.036, 3.561], [-5.036, -2.518, 3.561], [-2.518, -10.071, 3.561], [-2.518, -7.553, 3.561], [-5.036, -7.553, 3.561], [-2.517, -1.251, 4.442], [-5.047, -1.246, 4.438], [-5.036, -8.819, 4.442], [-2.518, -8.821, 4.443], [-5.042, -3.792, 4.454], [-2.523, -3.798, 4.451], [-2.518, -6.281, 4.463], [-5.04, -6.28, 4.46], [-1.263, -1.253, 5.327], [-3.785, -1.242, 5.314], [-3.776, -8.819, 5.332], [-1.263, -3.805, 5.341], [-6.294, -8.813, 5.327], [-3.777, -6.277, 5.348], [-3.783, -3.79, 5.345], [-6.298, -6.276, 5.36], [-1.27, -2.525, 6.17], [-3.781, -2.509, 6.167], [-3.783, -7.549, 6.188], [-6.298, -7.554, 6.197], [-1.261, -0.002, 6.252], [-3.78, 0.006, 6.244], [-6.302, -5.037, 6.318], [-3.781, -5.04, 6.311], [-2.526, -2.501, 7.002], [-5.042, -2.502, 7.01], [-5.04, -7.556, 7.037], [-2.526, -7.559, 7.046], [-2.519, -10.069, 7.15], [-5.04, -10.063, 7.167], [-5.039, -5.034, 7.247], [-2.527, -5.039, 7.251], [-2.523, -1.315, 7.974], [-5.039, -1.319, 7.983], [-5.042, -8.751, 7.995], [-2.526, -8.759, 8.009], [-2.526, -3.65, 8.028], [-5.044, -3.655, 8.044], [-5.044, -6.42, 8.066], [-2.526, -6.426, 8.08], [-1.27, -1.649, 8.8], [-3.775, -1.652, 8.798], [-1.303, -3.248, 8.817], [-3.75, -3.249, 8.815], [-3.781, -8.47, 8.832], [-6.304, -8.47, 8.831], [-3.798, -6.796, 8.894], [-6.293, -6.797, 8.893], [-5.041, -0.082, 10.21], [-5.044, -3.721, 10.545], [-3.717, -6.095, 10.725], [-6.368, -6.095, 10.725], [-5.04, -8.464, 10.84], [-2.524, -1.778, 10.892], [-2.524, -4.346, 12.525], [-2.522, -7.678, 12.634], [-6.285, -10.08, 12.718], [-3.793, -10.08, 12.719], [-5.04, -2.4, 13.147], [-5.04, -5.824, 13.218], [-5.041, -8.36, 14.629], [-2.523, -1.62, 14.677], [-3.782, -4.047, 14.999], [-1.26, -4.047, 14.999], [-2.522, -6.465, 15.308], [-2.522, -9.815, 15.342], [-5.042, -2.288, 16.769], [-5.038, -5.667, 16.884], [-6.298, -8.075, 17.194], [-3.774, -8.076, 17.193], [-2.522, -0.418, 17.438], [-2.524, -3.798, 17.52]]}, "structure_relaxed_in_r2scan": {"lattice_angstrom": [[-5.035, 0.0, 0.0], [-2.518, -10.071, 0.0], [-1.3, 0.896, 32.804]], "species": ["Zr", "Zr", "Si", "Si", "Zr", "Zr", "Zr", "Zr", "Si", "Si", "Zr", "Zr", "C", "C", "C", "C", "C", "C", "C", "C", "C", "C", "C", "C", "C", "C", "C", "C", "C", "C", "C", "C", "C", "C", "C", "C", "C", "C", "C", "C", "C", "C", "C", "C", "C", "C", "C", "C", "C", "C", "C", "C", "C", "C", "C", "C", "C", "C", "C", "C", "C", "C", "C", "C", "C", "C", "C", "C", "C", "C", "C", "C", "C", "C", "C", "C", "C", "C", "C", "C", "C", "C", "C", "C", "C", "C", "C", "C", "C", "C", "C", "C", "C", "C", "C", "C", "C", "C", "C", "C", "C", "C", "C", "C", "C", "C", "C", "C", "C", "C", "C", "C", "C", "C", "C", "C", "C", "C", "C", "C", "C", "C", "C", "C", "C", "C", "C", "C", "C", "C", "C", "C", "C", "C", "C", "C", "C", "C", "C", "C", "C", "C", "C", "C", "C", "C", "C", "C", "C", "C", "C", "C", "C", "C", "C", "C", "C", "C", "C", "C", "C", "C", "C", "C", "C", "C", "C", "C", "C", "C", "C", "C", "C", "C", "C", "C", "C", "C", "C", "C", "C", "C", "C", "C", "C", "C", "C", "Zr", "Zr", "Si", "Si", "Zr", "Zr", "Zr", "Zr", "Si", "Si", "Zr", "Zr", "Zr", "Zr", "Si", "Si", "Zr", "Zr", "Zr", "Zr", "Si", "Si", "Zr", "Zr"], "cartesian_positions_angstrom": [[-6.251, -7.278, -13.785], [-3.738, -0.512, -13.787], [-2.478, -2.949, -13.511], [-5.012, -2.95, -13.514], [-3.744, -5.423, -13.331], [-3.727, -8.734, -13.139], [-1.235, -1.135, -11.689], [-1.23, -4.552, -11.626], [-2.51, -7.031, -11.29], [-4.98, -7.067, -11.244], [-3.752, -2.799, -11.041], [-6.267, -9.488, -10.947], [-3.721, -8.614, -10.528], [-5.001, -1.28, -9.854], [-2.524, -1.24, -9.838], [-2.494, -4.255, -9.69], [-5.032, -4.26, -9.687], [-2.488, -5.9, -9.67], [-5.034, -5.92, -9.657], [-1.239, -1.266, -9.015], [-3.772, -1.281, -8.967], [-3.325, -8.753, -8.966], [-3.766, -3.908, -8.859], [-1.248, -3.9, -8.868], [-6.684, -8.776, -8.86], [-3.753, -6.208, -8.848], [-6.29, -6.211, -8.821], [-3.734, -10.052, -8.105], [-1.242, -2.561, -8.078], [-3.725, -7.526, -8.059], [-6.332, -7.529, -8.038], [-3.766, -2.562, -8.041], [-6.345, -10.048, -8.039], [-3.763, -5.053, -7.87], [-6.284, -5.045, -7.865], [-5.035, -10.04, -7.211], [-5.029, -7.577, -7.177], [-2.501, -2.53, -7.164], [-5.028, -2.537, -7.153], [-0.013, -0.026, -7.13], [-2.514, -7.511, -7.096], [-5.026, -5.043, -7.03], [-2.508, -5.029, -7.024], [-2.512, -1.255, -6.284], [-5.029, -8.816, -6.272], [-2.524, -8.809, -6.24], [-5.038, -1.272, -6.25], [-2.512, -3.757, -6.2], [-5.032, -3.768, -6.203], [-5.025, -6.318, -6.211], [-2.517, -6.294, -6.182], [-6.29, -8.813, -5.36], [-3.77, -1.258, -5.364], [-1.26, -1.263, -5.362], [-3.78, -8.813, -5.352], [-3.774, -3.759, -5.323], [-1.256, -3.765, -5.325], [-6.286, -6.306, -5.325], [-3.774, -6.305, -5.317], [-3.775, 0.0, -4.464], [-1.262, -0.003, -4.463], [-1.262, -2.516, -4.448], [-3.778, -7.556, -4.444], [-3.774, -2.509, -4.448], [-6.293, -7.557, -4.449], [-6.29, -5.037, -4.444], [-3.78, -5.034, -4.442], [-5.036, -10.071, -3.561], [-5.036, -7.553, -3.561], [-5.036, -5.036, -3.561], [-2.518, -10.071, -3.561], [-2.518, -7.553, -3.561], [-2.518, -5.036, -3.561], [-2.518, -2.518, -3.561], [-5.036, -2.518, -3.561], [-5.036, -8.812, -2.67], [-5.036, -6.294, -2.67], [-5.036, -3.777, -2.67], [-2.518, -8.812, -2.67], [-2.518, -6.294, -2.67], [-2.518, -3.777, -2.67], [-2.518, -1.259, -2.67], [-5.036, -1.259, -2.67], [-1.259, -1.259, -1.78], [-3.777, -8.812, -1.78], [-3.777, -6.294, -1.78], [-3.777, -1.259, -1.78], [-6.294, -8.812, -1.78], [-6.294, -6.294, -1.78], [-1.259, -3.777, -1.78], [-3.777, -3.777, -1.78], [-3.777, -10.071, -0.89], [-3.777, -7.553, -0.89], [-3.777, -5.036, -0.89], [-3.777, 0.0, -0.89], [-6.294, -7.553, -0.89], [-6.294, -5.036, -0.89], [-1.259, -2.518, -0.89], [-3.777, -2.518, -0.89], [-5.036, -2.518, 0.0], [-2.518, -10.071, 0.0], [-2.518, -7.553, 0.0], [-2.518, -2.518, 0.0], [-5.036, -10.071, 0.0], [-5.036, -7.553, 0.0], [-5.036, -5.036, 0.0], [-2.518, -5.036, 0.0], [-5.036, -1.259, 0.89], [-2.518, -8.812, 0.89], [-2.518, -6.294, 0.89], [-2.518, -1.259, 0.89], [-5.036, -8.812, 0.89], [-5.036, -6.294, 0.89], [-5.036, -3.777, 0.89], [-2.518, -3.777, 0.89], [-3.777, -3.777, 1.78], [-3.777, -1.259, 1.78], [-6.294, -8.812, 1.78], [-1.259, -3.777, 1.78], [-1.259, -1.259, 1.78], [-3.777, -8.812, 1.78], [-3.777, -6.294, 1.78], [-6.294, -6.294, 1.78], [-3.777, -2.518, 2.67], [-6.294, -10.071, 2.67], [-6.294, -7.553, 2.67], [-1.259, -2.518, 2.67], [-3.777, -10.071, 2.67], [-3.777, -7.553, 2.67], [-3.777, -5.036, 2.67], [-1.259, -5.036, 2.67], [-2.518, -5.036, 3.561], [-2.518, -2.518, 3.561], [-5.036, -10.071, 3.561], [-5.036, -5.036, 3.561], [-5.036, -2.518, 3.561], [-2.518, -10.071, 3.561], [-2.518, -7.553, 3.561], [-5.036, -7.553, 3.561], [-2.52, -1.249, 4.445], [-5.027, -1.244, 4.444], [-5.042, -8.818, 4.449], [-2.522, -8.825, 4.449], [-5.036, -3.794, 4.454], [-2.51, -3.792, 4.453], [-2.519, -6.28, 4.458], [-5.03, -6.28, 4.457], [-1.255, -1.246, 5.321], [-3.775, -1.252, 5.337], [-3.782, -8.818, 5.34], [-1.255, -3.791, 5.351], [-6.299, -8.825, 5.338], [-3.774, -6.282, 5.355], [-3.773, -3.802, 5.34], [-6.292, -6.279, 5.347], [-1.257, -2.509, 6.173], [-3.775, -2.526, 6.171], [-3.778, -7.552, 6.196], [-6.298, -7.553, 6.182], [-1.262, -0.004, 6.261], [-3.776, -0.001, 6.268], [-6.298, -5.041, 6.303], [-3.776, -5.041, 6.309], [-2.518, -2.514, 7.011], [-5.033, -2.514, 7.025], [-5.042, -7.558, 7.04], [-2.515, -7.552, 7.047], [-2.522, -10.071, 7.172], [-5.033, -10.074, 7.19], [-5.04, -5.048, 7.236], [-2.516, -5.034, 7.242], [-2.521, -1.336, 7.997], [-5.037, -1.334, 7.993], [-5.042, -8.75, 8.007], [-2.524, -8.739, 8.009], [-2.523, -3.667, 8.03], [-5.036, -3.679, 8.03], [-5.037, -6.41, 8.06], [-2.523, -6.404, 8.069], [-1.263, -1.663, 8.83], [-3.778, -1.662, 8.832], [-1.299, -3.28, 8.819], [-3.743, -3.278, 8.822], [-3.785, -8.454, 8.85], [-6.298, -8.451, 8.849], [-3.786, -6.77, 8.891], [-6.293, -6.767, 8.888], [-5.042, -0.065, 10.208], [-5.04, -3.686, 10.532], [-3.714, -6.078, 10.743], [-6.367, -6.078, 10.743], [-5.042, -8.457, 10.859], [-2.521, -1.732, 10.927], [-2.523, -4.312, 12.507], [-2.522, -7.668, 12.687], [-6.29, -10.081, 12.759], [-3.79, -10.077, 12.758], [-5.044, -2.405, 13.147], [-5.04, -5.804, 13.183], [-5.038, -8.36, 14.612], [-2.523, -1.628, 14.681], [-3.784, -4.048, 14.998], [-1.263, -4.049, 15.0], [-2.525, -6.46, 15.288], [-2.524, -9.818, 15.34], [-5.042, -2.296, 16.766], [-5.04, -5.679, 16.881], [-6.298, -8.081, 17.154], [-3.778, -8.084, 17.156], [-2.522, -0.428, 17.409], [-2.526, -3.798, 17.525]]}}, {"contact_face": "(211)", "contact_strains_percent": [5.2, -6.2], "area_angstrom2": 44.4, "formula": "C142Si8Zr20", "electron_barrier_eV": 4.03, "hole_barrier_eV": 1.27, "interface_energy_J_per_m2": 3.46, "k_mesh": [6, 4, 1], "largest_force_eV_per_angstrom": 0.282, "relaxation_settled": true, "thickest_mixed_layer_angstrom": 1.6, "contact_atoms": 28, "contact_atoms_over_3.6_angstrom_from_the_semiconductors": 8, "structure_from_the_learned_potential": {"lattice_angstrom": [[2.518, 5.035, 0.0], [-7.553, 2.518, 0.0], [-1.848, -1.783, 30.643]], "species": ["Zr", "Zr", "Si", "C", "Si", "Zr", "Zr", "Zr", "Zr", "C", "C", "C", "C", "C", "C", "C", "C", "C", "C", "C", "C", "C", "C", "C", "C", "C", "C", "C", "C", "C", "C", "C", "C", "C", "C", "C", "C", "C", "C", "C", "C", "C", "C", "C", "C", "C", "C", "C", "C", "C", "C", "C", "C", "C", "C", "C", "C", "C", "C", "C", "C", "C", "C", "C", "C", "C", "C", "C", "C", "C", "C", "C", "C", "C", "C", "C", "C", "C", "C", "C", "C", "C", "C", "C", "C", "C", "C", "C", "C", "C", "C", "C", "C", "C", "C", "C", "C", "C", "C", "C", "C", "C", "C", "C", "C", "C", "C", "C", "C", "C", "C", "C", "C", "C", "C", "C", "C", "C", "C", "C", "C", "C", "C", "C", "C", "C", "C", "C", "C", "C", "C", "C", "C", "C", "C", "C", "C", "C", "C", "C", "C", "C", "C", "C", "C", "C", "C", "C", "C", "Zr", "Zr", "Zr", "Zr", "Si", "C", "Si", "Zr", "Zr", "Zr", "Zr", "Si", "Si", "Zr", "Zr", "Zr", "Zr", "Si", "Si", "Zr", "Zr"], "cartesian_positions_angstrom": [[-0.753, 3.832, -13.125], [-0.133, 0.467, -12.918], [-3.428, 3.434, -12.518], [1.098, 4.137, -11.816], [-4.819, 6.144, -10.932], [-2.338, 1.162, -10.912], [-5.182, 2.876, -10.358], [0.224, 2.755, -10.293], [-2.523, 4.77, -10.289], [-3.753, 1.287, -9.018], [-1.202, 3.765, -8.869], [-3.852, 3.773, -8.862], [-0.862, 1.268, -8.842], [-4.217, 6.288, -8.833], [1.708, 3.77, -8.808], [-6.667, 3.776, -8.784], [-1.267, 5.07, -8.1], [-3.788, 2.498, -8.085], [1.362, 5.048, -8.03], [-3.838, 5.005, -8.025], [-1.177, 2.531, -8.015], [-6.372, 2.518, -7.998], [-6.297, 5.037, -7.961], [0.035, 5.048, -7.174], [-2.501, 2.506, -7.154], [-5.051, 2.494, -7.138], [-2.526, 5.054, -7.145], [-5.052, 4.98, -7.065], [0.023, 2.578, -7.056], [2.52, 5.039, -7.023], [-2.509, 1.261, -6.264], [-2.523, 3.779, -6.267], [-2.526, 6.282, -6.246], [0.01, 3.81, -6.216], [-5.042, 3.746, -6.222], [-5.041, 6.28, -6.19], [0.009, 1.275, -6.187], [-1.255, 6.292, -5.359], [-3.775, 3.76, -5.352], [-1.267, 3.799, -5.346], [-1.26, 1.274, -5.335], [-3.777, 6.281, -5.327], [1.258, 3.786, -5.318], [-6.289, 3.768, -5.316], [-3.77, 2.516, -4.459], [-1.259, 2.526, -4.452], [-3.77, 5.02, -4.452], [-6.298, 2.51, -4.433], [-1.267, 5.044, -4.451], [1.257, 2.522, -4.438], [1.259, 5.045, -4.444], [0.0, 0.0, -3.561], [0.0, 2.518, -3.561], [-5.036, 2.518, -3.561], [-5.036, 5.036, -3.561], [0.0, 5.036, -3.561], [-2.518, 2.518, -3.561], [-2.518, 5.036, -3.561], [0.0, 1.259, -2.67], [0.0, 3.777, -2.67], [-5.036, 3.777, -2.67], [-5.036, 6.294, -2.67], [-2.518, 1.259, -2.67], [-2.518, 3.777, -2.67], [-2.518, 6.294, -2.67], [-3.777, 6.294, -1.78], [-6.294, 3.777, -1.78], [-3.777, 1.259, -1.78], [-3.777, 3.777, -1.78], [1.259, 3.777, -1.78], [-1.259, 1.259, -1.78], [-1.259, 3.777, -1.78], [-6.294, 2.518, -0.89], [1.259, 2.518, -0.89], [-3.777, 2.518, -0.89], [-3.777, 5.036, -0.89], [1.259, 5.036, -0.89], [-1.259, 2.518, -0.89], [-1.259, 5.036, -0.89], [-2.518, 5.036, 0.0], [-5.036, 2.518, 0.0], [0.0, 5.036, 0.0], [-2.518, 2.518, 0.0], [-5.036, 5.036, 0.0], [0.0, 0.0, 0.0], [0.0, 2.518, 0.0], [-2.518, 6.294, 0.89], [-5.036, 3.777, 0.89], [-2.518, 1.259, 0.89], [-2.518, 3.777, 0.89], [-5.036, 6.294, 0.89], [0.0, 1.259, 0.89], [0.0, 3.777, 0.89], [-1.259, 3.777, 1.78], [-3.777, 1.259, 1.78], [1.259, 3.777, 1.78], [-1.259, 1.259, 1.78], [-3.777, 3.777, 1.78], [-3.777, 6.294, 1.78], [-6.294, 3.777, 1.78], [-1.259, 5.036, 2.67], [-3.777, 2.518, 2.67], [1.259, 5.036, 2.67], [-1.259, 2.518, 2.67], [-3.777, 5.036, 2.67], [-6.294, 2.518, 2.67], [1.259, 2.518, 2.67], [0.0, 2.518, 3.561], [0.0, 5.036, 3.561], [-5.036, 5.036, 3.561], [0.0, 0.0, 3.561], [-2.518, 2.518, 3.561], [-2.518, 5.036, 3.561], [-5.036, 2.518, 3.561], [0.003, 3.784, 4.434], [0.006, 1.254, 4.436], [-2.518, 1.268, 4.442], [-5.032, 6.284, 4.45], [-5.035, 3.763, 4.459], [-2.515, 3.79, 4.459], [-2.516, 6.292, 4.471], [1.254, 3.76, 5.308], [-1.252, 1.274, 5.306], [-6.298, 3.741, 5.344], [-1.248, 3.806, 5.334], [-3.763, 1.262, 5.365], [-3.774, 3.784, 5.372], [-3.782, 6.291, 5.38], [1.264, 5.036, 6.142], [-6.305, 4.979, 6.182], [-1.243, 2.576, 6.185], [-3.763, 2.505, 6.252], [-3.784, 5.048, 6.274], [-1.235, 5.055, 6.263], [-6.323, 2.502, 6.297], [0.001, 2.516, 7.079], [2.424, 5.022, 7.147], [0.082, 5.037, 7.122], [-5.105, 5.023, 7.14], [-2.458, 2.546, 7.139], [-2.497, 5.051, 7.205], [-5.016, 2.5, 7.216], [0.376, 3.771, 7.903], [-0.432, 1.265, 7.933], [-2.061, 1.265, 7.95], [-5.43, 6.289, 7.966], [-5.081, 3.796, 7.999], [-2.434, 3.777, 7.982], [-2.529, 6.27, 8.129], [-3.764, 2.772, 9.412], [1.048, 2.278, 9.419], [-1.105, 4.664, 9.483], [-3.947, 6.388, 10.028], [-1.463, 1.403, 10.033], [0.165, 0.889, 10.933], [-2.863, 4.118, 11.639], [1.395, 4.566, 12.037], [-5.539, 3.713, 12.244], [-1.172, 6.285, 12.286], [-0.729, 2.622, 12.554], [-3.824, 6.002, 12.938], [0.205, 0.59, 14.321], [-2.995, 3.852, 14.454], [0.064, 5.423, 14.825], [-5.686, 5.377, 14.94], [-5.148, 1.912, 15.306], [-0.793, 2.662, 15.437], [-1.797, 4.797, 16.824], [0.141, 0.626, 17.194], [-4.45, 4.515, 17.48]]}, "structure_relaxed_in_r2scan": {"lattice_angstrom": [[2.518, 5.035, 0.0], [-7.553, 2.518, 0.0], [-1.868, -1.865, 30.58]], "species": ["Zr", "Zr", "Si", "C", "Si", "Zr", "Zr", "Zr", "Zr", "C", "C", "C", "C", "C", "C", "C", "C", "C", "C", "C", "C", "C", "C", "C", "C", "C", "C", "C", "C", "C", "C", "C", "C", "C", "C", "C", "C", "C", "C", "C", "C", "C", "C", "C", "C", "C", "C", "C", "C", "C", "C", "C", "C", "C", "C", "C", "C", "C", "C", "C", "C", "C", "C", "C", "C", "C", "C", "C", "C", "C", "C", "C", "C", "C", "C", "C", "C", "C", "C", "C", "C", "C", "C", "C", "C", "C", "C", "C", "C", "C", "C", "C", "C", "C", "C", "C", "C", "C", "C", "C", "C", "C", "C", "C", "C", "C", "C", "C", "C", "C", "C", "C", "C", "C", "C", "C", "C", "C", "C", "C", "C", "C", "C", "C", "C", "C", "C", "C", "C", "C", "C", "C", "C", "C", "C", "C", "C", "C", "C", "C", "C", "C", "C", "C", "C", "C", "C", "C", "C", "Zr", "Zr", "Zr", "Zr", "Si", "C", "Si", "Zr", "Zr", "Zr", "Zr", "Si", "Si", "Zr", "Zr", "Zr", "Zr", "Si", "Si", "Zr", "Zr"], "cartesian_positions_angstrom": [[-0.75, 3.907, -13.171], [-0.143, 0.505, -12.922], [-3.395, 3.445, -12.49], [1.042, 4.16, -11.864], [-4.943, 6.295, -10.821], [-2.36, 1.175, -10.914], [-5.142, 2.876, -10.36], [0.176, 2.724, -10.336], [-2.506, 4.818, -10.224], [-3.767, 1.282, -9.012], [-1.19, 3.746, -8.902], [-3.896, 3.78, -8.865], [-0.854, 1.269, -8.857], [-4.188, 6.294, -8.837], [1.691, 3.772, -8.856], [-6.657, 3.786, -8.802], [-1.273, 5.048, -8.101], [-3.794, 2.507, -8.085], [1.351, 5.046, -8.045], [-3.839, 5.016, -8.018], [-1.186, 2.524, -8.021], [-6.373, 2.521, -7.994], [-6.284, 5.032, -7.974], [0.03, 5.055, -7.19], [-2.502, 2.514, -7.174], [-5.056, 2.492, -7.146], [-2.531, 5.044, -7.15], [-5.054, 4.986, -7.072], [0.022, 2.577, -7.073], [2.51, 5.034, -7.042], [-2.506, 1.274, -6.277], [-2.515, 3.776, -6.266], [-2.529, 6.285, -6.246], [0.008, 3.813, -6.232], [-5.044, 3.744, -6.221], [-5.046, 6.282, -6.197], [0.013, 1.276, -6.201], [-1.254, 6.293, -5.367], [-3.772, 3.762, -5.353], [-1.259, 3.798, -5.352], [-1.256, 1.272, -5.344], [-3.78, 6.279, -5.333], [1.255, 3.789, -5.32], [-6.293, 3.769, -5.316], [-3.771, 2.513, -4.461], [-1.263, 2.529, -4.458], [-3.774, 5.025, -4.451], [-6.293, 2.508, -4.443], [-1.262, 5.045, -4.459], [1.258, 2.52, -4.442], [1.257, 5.047, -4.446], [0.0, 0.0, -3.561], [0.0, 2.518, -3.561], [-5.036, 2.518, -3.561], [-5.036, 5.036, -3.561], [0.0, 5.036, -3.561], [-2.518, 2.518, -3.561], [-2.518, 5.036, -3.561], [0.0, 1.259, -2.67], [0.0, 3.777, -2.67], [-5.036, 3.777, -2.67], [-5.036, 6.294, -2.67], [-2.518, 1.259, -2.67], [-2.518, 3.777, -2.67], [-2.518, 6.294, -2.67], [-3.777, 6.294, -1.78], [-6.294, 3.777, -1.78], [-3.777, 1.259, -1.78], [-3.777, 3.777, -1.78], [1.259, 3.777, -1.78], [-1.259, 1.259, -1.78], [-1.259, 3.777, -1.78], [-6.294, 2.518, -0.89], [1.259, 2.518, -0.89], [-3.777, 2.518, -0.89], [-3.777, 5.036, -0.89], [1.259, 5.036, -0.89], [-1.259, 2.518, -0.89], [-1.259, 5.036, -0.89], [-2.518, 5.036, 0.0], [-5.036, 2.518, 0.0], [0.0, 5.036, 0.0], [-2.518, 2.518, 0.0], [-5.036, 5.036, 0.0], [0.0, 0.0, 0.0], [0.0, 2.518, 0.0], [-2.518, 6.294, 0.89], [-5.036, 3.777, 0.89], [-2.518, 1.259, 0.89], [-2.518, 3.777, 0.89], [-5.036, 6.294, 0.89], [0.0, 1.259, 0.89], [0.0, 3.777, 0.89], [-1.259, 3.777, 1.78], [-3.777, 1.259, 1.78], [1.259, 3.777, 1.78], [-1.259, 1.259, 1.78], [-3.777, 3.777, 1.78], [-3.777, 6.294, 1.78], [-6.294, 3.777, 1.78], [-1.259, 5.036, 2.67], [-3.777, 2.518, 2.67], [1.259, 5.036, 2.67], [-1.259, 2.518, 2.67], [-3.777, 5.036, 2.67], [-6.294, 2.518, 2.67], [1.259, 2.518, 2.67], [0.0, 2.518, 3.561], [0.0, 5.036, 3.561], [-5.036, 5.036, 3.561], [0.0, 0.0, 3.561], [-2.518, 2.518, 3.561], [-2.518, 5.036, 3.561], [-5.036, 2.518, 3.561], [-0.002, 3.781, 4.434], [0.005, 1.252, 4.436], [-2.518, 1.267, 4.445], [-5.038, 6.289, 4.45], [-5.035, 3.764, 4.46], [-2.519, 3.788, 4.456], [-2.527, 6.298, 4.469], [1.25, 3.76, 5.31], [-1.25, 1.272, 5.305], [-6.3, 3.745, 5.342], [-1.253, 3.808, 5.333], [-3.772, 1.271, 5.353], [-3.776, 3.783, 5.368], [-3.791, 6.284, 5.383], [1.262, 5.037, 6.148], [-6.318, 4.979, 6.183], [-1.241, 2.565, 6.182], [-3.767, 2.513, 6.253], [-3.792, 5.042, 6.278], [-1.239, 5.063, 6.252], [-6.328, 2.503, 6.298], [-0.012, 2.52, 7.084], [2.419, 5.02, 7.15], [0.078, 5.036, 7.104], [-5.107, 5.028, 7.126], [-2.459, 2.543, 7.122], [-2.501, 5.049, 7.189], [-5.024, 2.504, 7.204], [0.36, 3.768, 7.909], [-0.435, 1.261, 7.961], [-2.11, 1.265, 7.945], [-5.441, 6.281, 7.963], [-5.107, 3.805, 8.007], [-2.403, 3.777, 7.971], [-2.531, 6.272, 8.118], [-3.791, 2.734, 9.329], [1.08, 2.31, 9.441], [-1.153, 4.676, 9.468], [-3.935, 6.375, 10.02], [-1.354, 1.26, 9.929], [0.215, 0.875, 10.971], [-2.9, 4.106, 11.597], [1.402, 4.53, 12.029], [-5.545, 3.645, 12.278], [-1.154, 6.237, 12.214], [-0.746, 2.574, 12.459], [-3.82, 5.952, 12.929], [0.188, 0.562, 14.322], [-3.002, 3.807, 14.412], [0.038, 5.36, 14.77], [-5.682, 5.364, 14.916], [-5.161, 1.881, 15.275], [-0.797, 2.609, 15.365], [-1.825, 4.771, 16.757], [0.138, 0.597, 17.229], [-4.49, 4.486, 17.472]]}}, {"contact_face": "(101)", "contact_strains_percent": [5.7, -4.1], "area_angstrom2": 57.1, "formula": "C183Si14Zr28", "electron_barrier_eV": 4.03, "hole_barrier_eV": 1.27, "interface_energy_J_per_m2": 3.74, "k_mesh": [6, 4, 1], "largest_force_eV_per_angstrom": 0.342, "relaxation_settled": true, "thickest_mixed_layer_angstrom": 0.4, "contact_atoms": 42, "contact_atoms_over_3.6_angstrom_from_the_semiconductors": 23, "structure_from_the_learned_potential": {"lattice_angstrom": [[2.518, 5.035, 0.0], [-10.071, 2.518, 0.0], [-4.208, -0.867, 32.93]], "species": ["Zr", "Zr", "Si", "Si", "Zr", "Zr", "Zr", "Zr", "Si", "Si", "Zr", "Zr", "C", "C", "C", "C", "C", "C", "C", "C", "C", "C", "C", "C", "C", "C", "C", "C", "C", "C", "C", "C", "C", "C", "C", "C", "C", "C", "C", "C", "C", "C", "C", "C", "C", "C", "C", "C", "C", "C", "C", "C", "C", "C", "C", "C", "C", "C", "C", "C", "C", "C", "C", "C", "C", "C", "C", "C", "C", "C", "C", "C", "C", "C", "C", "C", "C", "C", "C", "C", "C", "C", "C", "C", "C", "C", "C", "C", "C", "C", "C", "C", "C", "C", "C", "C", "C", "C", "C", "C", "C", "C", "C", "C", "C", "C", "C", "C", "C", "C", "C", "C", "C", "C", "C", "C", "C", "C", "C", "C", "C", "C", "C", "C", "C", "C", "C", "C", "C", "C", "C", "C", "C", "C", "C", "C", "C", "C", "C", "C", "C", "C", "C", "C", "C", "C", "C", "C", "C", "C", "C", "C", "C", "C", "C", "C", "C", "C", "C", "C", "C", "C", "C", "C", "C", "C", "C", "C", "C", "C", "C", "C", "C", "C", "C", "C", "C", "C", "C", "C", "C", "C", "C", "C", "C", "C", "C", "C", "C", "C", "C", "C", "C", "Zr", "C", "C", "Zr", "Si", "Zr", "Zr", "Si", "Zr", "Zr", "Si", "Si", "Zr", "Zr", "Zr", "Zr", "Si", "Si", "Zr", "Zr", "Zr", "Zr", "Si", "Si", "Zr", "Zr", "Zr", "Zr", "Si", "Si", "Zr", "Zr"], "cartesian_positions_angstrom": [[-8.812, 3.531, -12.333], [-2.528, 4.731, -12.167], [-3.137, 1.906, -11.952], [-6.894, 5.678, -11.926], [0.791, 4.572, -11.541], [-5.547, 3.19, -11.496], [-0.898, 2.461, -10.017], [-4.917, 6.046, -9.916], [-9.647, 2.601, -9.935], [-3.556, 3.713, -9.594], [-7.661, 4.444, -9.565], [-1.602, 5.986, -9.558], [-6.104, 2.749, -9.421], [1.128, 5.216, -9.362], [-6.255, 2.509, -8.054], [-3.759, 5.016, -8.046], [-3.734, 2.501, -8.001], [-6.295, 7.118, -7.981], [-6.266, 5.497, -7.979], [1.211, 4.613, -7.964], [1.21, 2.961, -7.948], [-1.254, 4.515, -7.908], [-1.272, 2.93, -7.872], [-7.532, 2.496, -7.19], [-5.008, 2.518, -7.167], [-5.012, 5.091, -7.166], [-2.531, 4.958, -7.145], [-7.564, 5.137, -7.149], [-7.568, 7.474, -7.154], [-2.523, 2.548, -7.113], [-0.006, 2.602, -7.098], [-0.012, 4.907, -7.09], [0.005, 1.255, -6.312], [-7.567, 3.801, -6.309], [-2.506, 1.225, -6.278], [-2.491, 6.276, -6.254], [-5.064, 3.794, -6.261], [-4.982, 6.307, -6.214], [-2.574, 3.759, -6.162], [-7.554, 6.318, -6.161], [0.005, 3.763, -6.104], [-6.311, 3.783, -5.382], [-8.812, 3.781, -5.387], [-1.253, 1.246, -5.376], [-3.76, 1.248, -5.363], [-3.81, 3.781, -5.325], [-3.754, 6.29, -5.349], [-6.276, 6.299, -5.326], [-1.279, 3.77, -5.297], [1.267, 3.778, -5.277], [-6.289, 2.521, -4.463], [-6.288, 5.03, -4.456], [-8.804, 2.527, -4.46], [-3.785, 2.511, -4.452], [-1.266, 2.507, -4.449], [-3.783, 5.038, -4.439], [1.265, 5.044, -4.437], [-8.811, 5.027, -4.444], [-1.264, 5.034, -4.444], [-7.553, 2.518, -3.561], [-7.553, 5.036, -3.561], [-5.036, 2.518, -3.561], [-5.036, 5.036, -3.561], [-2.518, 2.518, -3.561], [-2.518, 5.036, -3.561], [0.0, 0.0, -3.561], [0.0, 2.518, -3.561], [0.0, 5.036, -3.561], [-7.553, 3.777, -2.67], [-7.553, 6.294, -2.67], [-5.036, 3.777, -2.67], [-5.036, 6.294, -2.67], [-2.518, 3.777, -2.67], [-5.036, 1.259, -2.67], [0.0, 1.259, -2.67], [0.0, 3.777, -2.67], [-2.518, 1.259, -2.67], [-3.777, 6.294, -1.78], [-6.294, 3.777, -1.78], [-3.777, 1.259, -1.78], [-3.777, 3.777, -1.78], [-1.259, 1.259, -1.78], [-1.259, 3.777, -1.78], [-6.294, 6.294, -1.78], [-8.812, 3.777, -1.78], [1.259, 3.777, -1.78], [-6.294, 2.518, -0.89], [-6.294, 5.036, -0.89], [-3.777, 2.518, -0.89], [-3.777, 5.036, -0.89], [-1.259, 2.518, -0.89], [-1.259, 5.036, -0.89], [-8.812, 2.518, -0.89], [1.259, 2.518, -0.89], [1.259, 5.036, -0.89], [-2.518, 5.036, 0.0], [-5.036, 2.518, 0.0], [0.0, 5.036, 0.0], [-2.518, 2.518, 0.0], [0.0, 0.0, 0.0], [0.0, 2.518, 0.0], [-5.036, 5.036, 0.0], [-7.553, 2.518, 0.0], [-7.553, 5.036, 0.0], [-2.518, 6.294, 0.89], [-5.036, 3.777, 0.89], [-2.518, 1.259, 0.89], [-2.518, 3.777, 0.89], [0.0, 1.259, 0.89], [0.0, 3.777, 0.89], [-5.036, 6.294, 0.89], [-7.553, 3.777, 0.89], [-7.553, 6.294, 0.89], [-1.259, 3.777, 1.78], [-3.777, 1.259, 1.78], [1.259, 3.777, 1.78], [-1.259, 1.259, 1.78], [-6.294, 6.294, 1.78], [-8.812, 3.777, 1.78], [-3.777, 3.777, 1.78], [-3.777, 6.294, 1.78], [-6.294, 3.777, 1.78], [-1.259, 5.036, 2.67], [-3.777, 2.518, 2.67], [1.259, 5.036, 2.67], [-1.259, 2.518, 2.67], [-8.812, 2.518, 2.67], [1.259, 2.518, 2.67], [-3.777, 5.036, 2.67], [-6.294, 2.518, 2.67], [-6.294, 5.036, 2.67], [0.0, 2.518, 3.561], [0.0, 5.036, 3.561], [-7.553, 5.036, 3.561], [0.0, 0.0, 3.561], [-5.036, 5.036, 3.561], [-7.553, 2.518, 3.561], [-2.518, 2.518, 3.561], [-2.518, 5.036, 3.561], [-5.036, 2.518, 3.561], [-2.526, 1.256, 4.448], [-7.561, 3.778, 4.442], [-0.006, 1.261, 4.44], [-5.045, 6.288, 4.445], [-7.56, 6.289, 4.451], [-2.526, 6.289, 4.449], [-5.039, 3.78, 4.451], [-2.518, 3.786, 4.456], [-0.004, 3.78, 4.453], [-3.786, 6.281, 5.339], [-6.3, 3.773, 5.33], [-8.824, 3.783, 5.331], [-3.77, 3.788, 5.351], [-1.266, 1.254, 5.33], [-6.302, 6.288, 5.336], [-3.782, 1.266, 5.338], [1.248, 3.775, 5.35], [-1.259, 3.792, 5.35], [-6.306, 2.503, 6.189], [-8.846, 2.517, 6.198], [-3.766, 2.524, 6.215], [-1.246, 2.52, 6.204], [-6.284, 5.031, 6.235], [-8.808, 5.025, 6.233], [1.236, 5.041, 6.238], [-3.78, 5.042, 6.275], [-1.268, 5.059, 6.264], [-7.608, 2.525, 7.049], [-5.045, 2.52, 7.056], [-2.467, 2.526, 7.085], [2.492, 5.044, 7.112], [-7.532, 5.007, 7.124], [0.006, 2.503, 7.112], [-0.026, 5.056, 7.166], [-5.039, 5.049, 7.186], [-2.522, 5.069, 7.187], [-7.505, 3.72, 7.948], [-5.025, 3.73, 8.003], [-0.041, 1.247, 8.008], [-7.596, 6.284, 8.009], [-5.068, 6.379, 8.034], [-2.502, 3.758, 8.046], [0.018, 3.745, 8.061], [-2.49, 1.335, 8.051], [-5.039, 1.363, 8.068], [-6.346, 3.383, 8.806], [-3.788, 3.443, 8.83], [-6.357, 6.42, 8.832], [1.266, 3.643, 8.872], [-6.329, 1.724, 8.875], [-3.726, 1.786, 8.904], [-1.202, 1.229, 8.911], [-1.225, 3.734, 8.932], [-8.66, 3.849, 9.919], [-6.436, 6.352, 10.201], [-3.584, 1.499, 10.358], [-2.48, 4.869, 10.386], [-1.15, 2.426, 10.479], [0.77, 4.67, 10.722], [-5.284, 3.313, 10.801], [-4.66, 6.338, 10.854], [-6.922, 5.865, 12.342], [-3.124, 2.015, 12.39], [-7.504, 3.044, 12.63], [-1.311, 4.234, 12.771], [0.122, 1.832, 12.898], [-3.706, 5.559, 13.19], [0.93, 4.703, 14.35], [-5.404, 3.412, 14.411], [-1.51, 5.981, 14.834], [-7.83, 4.758, 14.764], [-2.121, 3.111, 15.184], [-5.904, 6.933, 15.119], [0.103, 1.739, 16.492], [-3.696, 5.508, 16.514], [-4.313, 2.642, 16.876], [-8.076, 6.428, 16.833], [-0.421, 5.211, 17.258], [-6.737, 3.965, 17.251], [-2.121, 3.068, 18.546], [-5.898, 6.86, 18.546], [-4.582, 4.375, 18.958], [-0.756, 0.601, 18.945], [-5.183, 1.514, 19.325], [1.143, 2.773, 19.311]]}, "structure_relaxed_in_r2scan": {"lattice_angstrom": [[2.518, 5.035, 0.0], [-10.071, 2.518, 0.0], [-4.221, -0.866, 32.899]], "species": ["Zr", "Zr", "Si", "Si", "Zr", "Zr", "Zr", "Zr", "Si", "Si", "Zr", "Zr", "C", "C", "C", "C", "C", "C", "C", "C", "C", "C", "C", "C", "C", "C", "C", "C", "C", "C", "C", "C", "C", "C", "C", "C", "C", "C", "C", "C", "C", "C", "C", "C", "C", "C", "C", "C", "C", "C", "C", "C", "C", "C", "C", "C", "C", "C", "C", "C", "C", "C", "C", "C", "C", "C", "C", "C", "C", "C", "C", "C", "C", "C", "C", "C", "C", "C", "C", "C", "C", "C", "C", "C", "C", "C", "C", "C", "C", "C", "C", "C", "C", "C", "C", "C", "C", "C", "C", "C", "C", "C", "C", "C", "C", "C", "C", "C", "C", "C", "C", "C", "C", "C", "C", "C", "C", "C", "C", "C", "C", "C", "C", "C", "C", "C", "C", "C", "C", "C", "C", "C", "C", "C", "C", "C", "C", "C", "C", "C", "C", "C", "C", "C", "C", "C", "C", "C", "C", "C", "C", "C", "C", "C", "C", "C", "C", "C", "C", "C", "C", "C", "C", "C", "C", "C", "C", "C", "C", "C", "C", "C", "C", "C", "C", "C", "C", "C", "C", "C", "C", "C", "C", "C", "C", "C", "C", "C", "C", "C", "C", "C", "C", "Zr", "C", "C", "Zr", "Si", "Zr", "Zr", "Si", "Zr", "Zr", "Si", "Si", "Zr", "Zr", "Zr", "Zr", "Si", "Si", "Zr", "Zr", "Zr", "Zr", "Si", "Si", "Zr", "Zr", "Zr", "Zr", "Si", "Si", "Zr", "Zr"], "cartesian_positions_angstrom": [[-8.783, 3.575, -12.323], [-2.493, 4.755, -12.152], [-3.086, 1.892, -11.953], [-6.835, 5.683, -11.922], [0.819, 4.505, -11.544], [-5.526, 3.179, -11.496], [-0.906, 2.458, -10.027], [-4.847, 6.026, -9.95], [-9.63, 2.596, -9.932], [-3.529, 3.742, -9.596], [-7.637, 4.473, -9.581], [-1.486, 5.998, -9.553], [-6.082, 2.767, -9.414], [1.134, 5.237, -9.368], [-6.246, 2.478, -8.05], [-3.773, 5.0, -8.018], [-3.723, 2.553, -7.995], [-6.316, 7.123, -7.995], [-6.272, 5.502, -7.989], [1.219, 4.613, -7.963], [1.216, 2.954, -7.952], [-1.248, 4.526, -7.921], [-1.264, 2.922, -7.884], [-7.533, 2.498, -7.2], [-5.005, 2.518, -7.175], [-5.024, 5.081, -7.166], [-2.522, 4.96, -7.138], [-7.563, 5.132, -7.134], [-7.571, 7.47, -7.135], [-2.516, 2.552, -7.115], [-0.007, 2.6, -7.098], [-0.003, 4.928, -7.101], [0.001, 1.259, -6.313], [-7.564, 3.795, -6.307], [-2.504, 1.233, -6.28], [-2.482, 6.274, -6.258], [-5.063, 3.791, -6.257], [-4.982, 6.303, -6.224], [-2.565, 3.763, -6.166], [-7.552, 6.302, -6.157], [0.0, 3.772, -6.12], [-6.306, 3.786, -5.376], [-8.816, 3.781, -5.385], [-1.252, 1.246, -5.375], [-3.761, 1.242, -5.362], [-3.802, 3.78, -5.328], [-3.749, 6.296, -5.349], [-6.271, 6.301, -5.331], [-1.278, 3.772, -5.297], [1.261, 3.778, -5.285], [-6.29, 2.525, -4.464], [-6.292, 5.036, -4.456], [-8.803, 2.524, -4.461], [-3.786, 2.508, -4.455], [-1.265, 2.509, -4.45], [-3.781, 5.038, -4.445], [1.265, 5.041, -4.44], [-8.81, 5.03, -4.446], [-1.262, 5.032, -4.441], [-7.553, 2.518, -3.561], [-7.553, 5.036, -3.561], [-5.036, 2.518, -3.561], [-5.036, 5.036, -3.561], [-2.518, 2.518, -3.561], [-2.518, 5.036, -3.561], [0.0, 0.0, -3.561], [0.0, 2.518, -3.561], [0.0, 5.036, -3.561], [-7.553, 3.777, -2.67], [-7.553, 6.294, -2.67], [-5.036, 3.777, -2.67], [-5.036, 6.294, -2.67], [-2.518, 3.777, -2.67], [-5.036, 1.259, -2.67], [0.0, 1.259, -2.67], [0.0, 3.777, -2.67], [-2.518, 1.259, -2.67], [-3.777, 6.294, -1.78], [-6.294, 3.777, -1.78], [-3.777, 1.259, -1.78], [-3.777, 3.777, -1.78], [-1.259, 1.259, -1.78], [-1.259, 3.777, -1.78], [-6.294, 6.294, -1.78], [-8.812, 3.777, -1.78], [1.259, 3.777, -1.78], [-6.294, 2.518, -0.89], [-6.294, 5.036, -0.89], [-3.777, 2.518, -0.89], [-3.777, 5.036, -0.89], [-1.259, 2.518, -0.89], [-1.259, 5.036, -0.89], [-8.812, 2.518, -0.89], [1.259, 2.518, -0.89], [1.259, 5.036, -0.89], [-2.518, 5.036, 0.0], [-5.036, 2.518, 0.0], [0.0, 5.036, 0.0], [-2.518, 2.518, 0.0], [0.0, 0.0, 0.0], [0.0, 2.518, 0.0], [-5.036, 5.036, 0.0], [-7.553, 2.518, 0.0], [-7.553, 5.036, 0.0], [-2.518, 6.294, 0.89], [-5.036, 3.777, 0.89], [-2.518, 1.259, 0.89], [-2.518, 3.777, 0.89], [0.0, 1.259, 0.89], [0.0, 3.777, 0.89], [-5.036, 6.294, 0.89], [-7.553, 3.777, 0.89], [-7.553, 6.294, 0.89], [-1.259, 3.777, 1.78], [-3.777, 1.259, 1.78], [1.259, 3.777, 1.78], [-1.259, 1.259, 1.78], [-6.294, 6.294, 1.78], [-8.812, 3.777, 1.78], [-3.777, 3.777, 1.78], [-3.777, 6.294, 1.78], [-6.294, 3.777, 1.78], [-1.259, 5.036, 2.67], [-3.777, 2.518, 2.67], [1.259, 5.036, 2.67], [-1.259, 2.518, 2.67], [-8.812, 2.518, 2.67], [1.259, 2.518, 2.67], [-3.777, 5.036, 2.67], [-6.294, 2.518, 2.67], [-6.294, 5.036, 2.67], [0.0, 2.518, 3.561], [0.0, 5.036, 3.561], [-7.553, 5.036, 3.561], [0.0, 0.0, 3.561], [-5.036, 5.036, 3.561], [-7.553, 2.518, 3.561], [-2.518, 2.518, 3.561], [-2.518, 5.036, 3.561], [-5.036, 2.518, 3.561], [-2.518, 1.257, 4.449], [-7.549, 3.783, 4.445], [0.001, 1.26, 4.445], [-5.034, 6.286, 4.449], [-7.557, 6.288, 4.453], [-2.516, 6.289, 4.452], [-5.027, 3.782, 4.456], [-2.516, 3.78, 4.457], [-0.003, 3.779, 4.456], [-3.776, 6.287, 5.342], [-6.289, 3.785, 5.338], [-8.81, 3.78, 5.328], [-3.765, 3.782, 5.358], [-1.257, 1.258, 5.333], [-6.293, 6.287, 5.332], [-3.776, 1.254, 5.343], [1.252, 3.768, 5.35], [-1.258, 3.781, 5.352], [-6.303, 2.513, 6.193], [-8.825, 2.516, 6.189], [-3.765, 2.514, 6.216], [-1.237, 2.516, 6.226], [-6.285, 5.041, 6.252], [-8.809, 5.019, 6.252], [1.242, 5.039, 6.223], [-3.77, 5.041, 6.277], [-1.275, 5.043, 6.256], [-7.595, 2.522, 7.059], [-5.044, 2.519, 7.06], [-2.464, 2.51, 7.094], [2.521, 5.042, 7.076], [-7.539, 5.017, 7.143], [0.014, 2.489, 7.152], [-0.04, 5.048, 7.136], [-5.028, 5.038, 7.185], [-2.519, 5.05, 7.2], [-7.497, 3.722, 7.955], [-5.021, 3.719, 8.013], [-0.023, 1.206, 8.016], [-7.573, 6.321, 7.991], [-5.068, 6.365, 8.028], [-2.491, 3.735, 8.058], [-0.003, 3.772, 8.049], [-2.512, 1.293, 8.028], [-5.039, 1.348, 8.064], [-6.341, 3.359, 8.823], [-3.786, 3.423, 8.835], [-6.349, 6.426, 8.833], [1.264, 3.924, 8.821], [-6.333, 1.705, 8.873], [-3.73, 1.761, 8.897], [-1.237, 1.029, 8.862], [-1.221, 3.714, 8.966], [-8.561, 3.761, 9.956], [-6.43, 6.331, 10.2], [-3.598, 1.472, 10.356], [-2.458, 4.828, 10.441], [-1.11, 2.316, 10.402], [0.757, 4.698, 10.796], [-5.236, 3.291, 10.82], [-4.638, 6.334, 10.853], [-6.914, 5.868, 12.358], [-3.111, 2.042, 12.416], [-7.467, 3.05, 12.656], [-1.283, 4.225, 12.803], [0.128, 1.831, 12.859], [-3.685, 5.544, 13.185], [0.955, 4.705, 14.364], [-5.375, 3.403, 14.419], [-1.486, 5.959, 14.825], [-7.815, 4.731, 14.742], [-2.09, 3.077, 15.191], [-5.884, 6.897, 15.121], [0.121, 1.736, 16.469], [-3.673, 5.501, 16.505], [-4.279, 2.627, 16.88], [-8.053, 6.405, 16.835], [-0.386, 5.197, 17.232], [-6.709, 3.94, 17.223], [-2.1, 3.08, 18.55], [-5.886, 6.855, 18.535], [-4.555, 4.374, 18.933], [-0.739, 0.613, 18.912], [-5.15, 1.515, 19.312], [1.174, 2.757, 19.296]]}}, {"contact_face": "(101)", "contact_strains_percent": [5.2, -3.6], "area_angstrom2": 57.1, "formula": "C181Si12Zr24", "electron_barrier_eV": 3.81, "hole_barrier_eV": 1.49, "interface_energy_J_per_m2": 3.84, "k_mesh": [6, 4, 1], "largest_force_eV_per_angstrom": 0.317, "relaxation_settled": true, "thickest_mixed_layer_angstrom": 0.1, "contact_atoms": 36, "contact_atoms_over_3.6_angstrom_from_the_semiconductors": 19, "structure_from_the_learned_potential": {"lattice_angstrom": [[2.518, 5.035, 0.0], [-10.071, 2.518, 0.0], [-0.994, -1.886, 30.628]], "species": ["Zr", "Zr", "Si", "Si", "Zr", "Zr", "Zr", "Zr", "Si", "Zr", "Si", "C", "Zr", "C", "C", "C", "C", "C", "C", "C", "C", "C", "C", "C", "C", "C", "C", "C", "C", "C", "C", "C", "C", "C", "C", "C", "C", "C", "C", "C", "C", "C", "C", "C", "C", "C", "C", "C", "C", "C", "C", "C", "C", "C", "C", "C", "C", "C", "C", "C", "C", "C", "C", "C", "C", "C", "C", "C", "C", "C", "C", "C", "C", "C", "C", "C", "C", "C", "C", "C", "C", "C", "C", "C", "C", "C", "C", "C", "C", "C", "C", "C", "C", "C", "C", "C", "C", "C", "C", "C", "C", "C", "C", "C", "C", "C", "C", "C", "C", "C", "C", "C", "C", "C", "C", "C", "C", "C", "C", "C", "C", "C", "C", "C", "C", "C", "C", "C", "C", "C", "C", "C", "C", "C", "C", "C", "C", "C", "C", "C", "C", "C", "C", "C", "C", "C", "C", "C", "C", "C", "C", "C", "C", "C", "C", "C", "C", "C", "C", "C", "C", "C", "C", "C", "C", "C", "C", "C", "C", "C", "C", "C", "C", "C", "C", "C", "C", "C", "C", "C", "C", "C", "C", "C", "C", "C", "C", "C", "C", "C", "C", "C", "C", "Zr", "Zr", "Si", "Si", "Zr", "Zr", "Zr", "Zr", "Si", "Si", "Zr", "Zr", "Zr", "Zr", "Si", "Si", "Zr", "Zr", "Zr", "Zr", "Si", "Si", "Zr", "Zr"], "cartesian_positions_angstrom": [[-5.996, 6.536, -12.3], [-0.929, 5.324, -12.024], [-3.686, 5.058, -11.877], [1.365, 3.795, -11.798], [-0.548, 1.654, -11.439], [-5.481, 2.83, -11.458], [-7.7, 4.293, -9.988], [-2.621, 3.543, -9.839], [-7.131, 7.21, -9.828], [-4.877, 5.752, -9.529], [-4.247, 1.462, -9.362], [-6.067, 2.448, -9.347], [0.286, 3.89, -9.252], [-1.345, 5.073, -8.092], [-1.259, 2.103, -7.997], [-8.821, 2.955, -7.992], [-8.793, 4.62, -7.947], [-6.308, 4.594, -7.943], [-3.766, 4.523, -7.949], [-6.268, 2.955, -7.959], [-1.248, 0.482, -7.958], [-3.763, 2.864, -7.877], [-0.03, 5.124, -7.185], [0.001, 2.44, -7.149], [-2.525, 4.956, -7.151], [-5.042, 4.928, -7.14], [-7.562, 2.6, -7.148], [-0.012, 0.113, -7.14], [-7.548, 4.948, -7.121], [-2.496, 2.508, -7.106], [-5.042, 2.6, -7.077], [-7.552, 6.301, -6.312], [-5.021, 6.295, -6.311], [0.005, 3.784, -6.304], [-2.549, 6.288, -6.276], [-2.582, 1.276, -6.21], [-2.443, 3.756, -6.201], [-0.002, 1.263, -6.152], [-7.551, 3.771, -6.143], [-5.03, 3.768, -6.128], [-6.287, 6.294, -5.4], [1.255, 3.774, -5.395], [-3.777, 6.293, -5.371], [-3.806, 1.259, -5.336], [-1.229, 3.772, -5.342], [-1.281, 1.26, -5.325], [-3.75, 3.768, -5.315], [-8.815, 3.771, -5.298], [-6.294, 3.776, -5.282], [1.253, 5.027, -4.464], [-3.771, 5.032, -4.454], [-8.806, 5.038, -4.452], [-6.3, 5.049, -4.448], [-1.254, 2.514, -4.442], [-1.254, 5.032, -4.451], [-8.814, 2.505, -4.451], [-3.779, 2.517, -4.433], [-6.3, 2.508, -4.439], [-7.553, 2.518, -3.561], [-7.553, 5.036, -3.561], [-5.036, 2.518, -3.561], [-5.036, 5.036, -3.561], [-2.518, 2.518, -3.561], [-2.518, 5.036, -3.561], [0.0, 0.0, -3.561], [0.0, 2.518, -3.561], [0.0, 5.036, -3.561], [-7.553, 3.777, -2.67], [-7.553, 6.294, -2.67], [-5.036, 3.777, -2.67], [-5.036, 6.294, -2.67], [-2.518, 3.777, -2.67], [-5.036, 1.259, -2.67], [0.0, 1.259, -2.67], [0.0, 3.777, -2.67], [-2.518, 1.259, -2.67], [-3.777, 6.294, -1.78], [-6.294, 3.777, -1.78], [-3.777, 1.259, -1.78], [-3.777, 3.777, -1.78], [-1.259, 1.259, -1.78], [-1.259, 3.777, -1.78], [-6.294, 6.294, -1.78], [-8.812, 3.777, -1.78], [1.259, 3.777, -1.78], [-6.294, 2.518, -0.89], [-6.294, 5.036, -0.89], [-3.777, 2.518, -0.89], [-3.777, 5.036, -0.89], [-1.259, 2.518, -0.89], [-1.259, 5.036, -0.89], [-8.812, 2.518, -0.89], [1.259, 2.518, -0.89], [1.259, 5.036, -0.89], [-2.518, 5.036, 0.0], [-5.036, 2.518, 0.0], [0.0, 5.036, 0.0], [-2.518, 2.518, 0.0], [0.0, 0.0, 0.0], [0.0, 2.518, 0.0], [-5.036, 5.036, 0.0], [-7.553, 2.518, 0.0], [-7.553, 5.036, 0.0], [-2.518, 6.294, 0.89], [-5.036, 3.777, 0.89], [-2.518, 1.259, 0.89], [-2.518, 3.777, 0.89], [0.0, 1.259, 0.89], [0.0, 3.777, 0.89], [-5.036, 6.294, 0.89], [-7.553, 3.777, 0.89], [-7.553, 6.294, 0.89], [-1.259, 3.777, 1.78], [-3.777, 1.259, 1.78], [1.259, 3.777, 1.78], [-1.259, 1.259, 1.78], [-6.294, 6.294, 1.78], [-8.812, 3.777, 1.78], [-3.777, 3.777, 1.78], [-3.777, 6.294, 1.78], [-6.294, 3.777, 1.78], [-1.259, 5.036, 2.67], [-3.777, 2.518, 2.67], [1.259, 5.036, 2.67], [-1.259, 2.518, 2.67], [-8.812, 2.518, 2.67], [1.259, 2.518, 2.67], [-3.777, 5.036, 2.67], [-6.294, 2.518, 2.67], [-6.294, 5.036, 2.67], [0.0, 2.518, 3.561], [0.0, 5.036, 3.561], [-7.553, 5.036, 3.561], [0.0, 0.0, 3.561], [-5.036, 5.036, 3.561], [-7.553, 2.518, 3.561], [-2.518, 2.518, 3.561], [-2.518, 5.036, 3.561], [-5.036, 2.518, 3.561], [-7.551, 3.782, 4.439], [-0.004, 1.26, 4.441], [-2.516, 1.254, 4.442], [-2.523, 6.281, 4.448], [-5.032, 3.789, 4.441], [-0.003, 3.775, 4.451], [-2.515, 3.785, 4.454], [-7.55, 6.292, 4.449], [-5.033, 6.288, 4.452], [-1.266, 1.257, 5.332], [-8.807, 3.776, 5.323], [-6.287, 3.792, 5.325], [-3.778, 3.777, 5.335], [-3.782, 1.244, 5.331], [1.259, 3.767, 5.34], [-6.296, 6.289, 5.346], [-3.776, 6.279, 5.344], [-1.254, 3.79, 5.351], [-3.78, 2.507, 6.181], [-6.298, 2.527, 6.173], [-8.837, 2.526, 6.204], [-1.242, 2.516, 6.205], [-8.784, 5.026, 6.237], [1.223, 5.032, 6.223], [-6.286, 5.036, 6.27], [-1.266, 5.036, 6.286], [-3.786, 5.026, 6.282], [-2.519, 2.5, 7.032], [-5.043, 2.51, 7.029], [-7.557, 2.532, 7.026], [-0.08, 0.009, 7.081], [0.054, 2.483, 7.097], [-7.517, 5.03, 7.181], [-0.014, 5.025, 7.188], [-5.036, 5.04, 7.199], [-2.532, 5.02, 7.21], [-0.016, 1.256, 8.003], [-2.51, 3.645, 8.024], [-5.05, 1.341, 8.02], [-7.558, 6.367, 8.027], [-7.542, 3.694, 8.027], [-2.533, 1.323, 8.035], [-5.032, 3.692, 8.034], [-5.035, 6.413, 8.036], [0.023, 3.684, 8.058], [-8.827, 3.401, 8.792], [-1.276, 3.276, 8.839], [-6.324, 6.798, 8.832], [-3.8, 1.653, 8.841], [-6.307, 1.712, 8.864], [-6.286, 3.345, 8.871], [-3.768, 3.323, 8.878], [-1.269, 1.657, 8.878], [1.316, 3.737, 8.95], [-0.302, 4.852, 10.177], [-5.383, 5.231, 10.214], [-8.455, 5.032, 10.393], [-2.992, 4.048, 10.691], [0.117, 0.24, 10.693], [-4.997, 1.853, 10.815], [-7.236, 3.231, 12.296], [-2.096, 2.015, 12.327], [-6.544, 6.05, 12.63], [-1.496, 4.894, 12.674], [0.776, 3.388, 12.958], [-4.248, 4.612, 13.066], [0.149, 0.678, 14.276], [-4.889, 1.945, 14.309], [-0.045, 5.544, 14.69], [-5.099, 6.778, 14.672], [-1.936, 3.365, 15.063], [-7.004, 4.612, 15.038], [0.8, 3.429, 16.428], [-4.21, 4.651, 16.372], [-1.081, 1.258, 16.808], [-6.116, 2.481, 16.753], [-3.783, 1.046, 17.18], [-8.844, 2.303, 17.148]]}, "structure_relaxed_in_r2scan": {"lattice_angstrom": [[2.518, 5.035, 0.0], [-10.071, 2.518, 0.0], [-1.016, -1.915, 30.558]], "species": ["Zr", "Zr", "Si", "Si", "Zr", "Zr", "Zr", "Zr", "Si", "Zr", "Si", "C", "Zr", "C", "C", "C", "C", "C", "C", "C", "C", "C", "C", "C", "C", "C", "C", "C", "C", "C", "C", "C", "C", "C", "C", "C", "C", "C", "C", "C", "C", "C", "C", "C", "C", "C", "C", "C", "C", "C", "C", "C", "C", "C", "C", "C", "C", "C", "C", "C", "C", "C", "C", "C", "C", "C", "C", "C", "C", "C", "C", "C", "C", "C", "C", "C", "C", "C", "C", "C", "C", "C", "C", "C", "C", "C", "C", "C", "C", "C", "C", "C", "C", "C", "C", "C", "C", "C", "C", "C", "C", "C", "C", "C", "C", "C", "C", "C", "C", "C", "C", "C", "C", "C", "C", "C", "C", "C", "C", "C", "C", "C", "C", "C", "C", "C", "C", "C", "C", "C", "C", "C", "C", "C", "C", "C", "C", "C", "C", "C", "C", "C", "C", "C", "C", "C", "C", "C", "C", "C", "C", "C", "C", "C", "C", "C", "C", "C", "C", "C", "C", "C", "C", "C", "C", "C", "C", "C", "C", "C", "C", "C", "C", "C", "C", "C", "C", "C", "C", "C", "C", "C", "C", "C", "C", "C", "C", "C", "C", "C", "C", "C", "C", "Zr", "Zr", "Si", "Si", "Zr", "Zr", "Zr", "Zr", "Si", "Si", "Zr", "Zr", "Zr", "Zr", "Si", "Si", "Zr", "Zr", "Zr", "Zr", "Si", "Si", "Zr", "Zr"], "cartesian_positions_angstrom": [[-5.959, 6.571, -12.285], [-0.914, 5.36, -12.039], [-3.656, 5.08, -11.887], [1.388, 3.851, -11.788], [-0.523, 1.722, -11.443], [-5.476, 2.912, -11.485], [-7.658, 4.261, -9.977], [-2.634, 3.509, -9.856], [-7.159, 7.238, -9.873], [-4.896, 5.75, -9.56], [-4.31, 1.452, -9.38], [-6.062, 2.397, -9.331], [0.293, 3.887, -9.257], [-1.348, 5.1, -8.098], [-1.258, 2.127, -8.013], [-8.814, 2.951, -7.994], [-8.797, 4.628, -7.964], [-6.308, 4.607, -7.952], [-3.75, 4.517, -7.961], [-6.251, 2.954, -7.943], [-1.247, 0.48, -7.976], [-3.76, 2.875, -7.896], [-0.037, 5.125, -7.184], [0.0, 2.438, -7.139], [-2.52, 4.966, -7.158], [-5.039, 4.925, -7.138], [-7.547, 2.594, -7.148], [-0.004, 0.109, -7.148], [-7.552, 4.946, -7.129], [-2.501, 2.513, -7.11], [-5.029, 2.601, -7.077], [-7.554, 6.299, -6.329], [-5.032, 6.287, -6.313], [0.016, 3.788, -6.306], [-2.548, 6.296, -6.274], [-2.568, 1.275, -6.217], [-2.45, 3.762, -6.205], [-0.011, 1.263, -6.152], [-7.55, 3.77, -6.15], [-5.025, 3.771, -6.13], [-6.302, 6.287, -5.4], [1.268, 3.784, -5.393], [-3.783, 6.298, -5.374], [-3.799, 1.255, -5.348], [-1.225, 3.778, -5.349], [-1.281, 1.267, -5.317], [-3.752, 3.775, -5.311], [-8.814, 3.775, -5.304], [-6.291, 3.776, -5.29], [1.254, 5.035, -4.46], [-3.77, 5.041, -4.453], [-8.81, 5.043, -4.455], [-6.296, 5.042, -4.448], [-1.254, 2.525, -4.443], [-1.256, 5.034, -4.453], [-8.813, 2.506, -4.458], [-3.779, 2.514, -4.443], [-6.3, 2.514, -4.441], [-7.553, 2.518, -3.561], [-7.553, 5.036, -3.561], [-5.036, 2.518, -3.561], [-5.036, 5.036, -3.561], [-2.518, 2.518, -3.561], [-2.518, 5.036, -3.561], [0.0, 0.0, -3.561], [0.0, 2.518, -3.561], [0.0, 5.036, -3.561], [-7.553, 3.777, -2.67], [-7.553, 6.294, -2.67], [-5.036, 3.777, -2.67], [-5.036, 6.294, -2.67], [-2.518, 3.777, -2.67], [-5.036, 1.259, -2.67], [0.0, 1.259, -2.67], [0.0, 3.777, -2.67], [-2.518, 1.259, -2.67], [-3.777, 6.294, -1.78], [-6.294, 3.777, -1.78], [-3.777, 1.259, -1.78], [-3.777, 3.777, -1.78], [-1.259, 1.259, -1.78], [-1.259, 3.777, -1.78], [-6.294, 6.294, -1.78], [-8.812, 3.777, -1.78], [1.259, 3.777, -1.78], [-6.294, 2.518, -0.89], [-6.294, 5.036, -0.89], [-3.777, 2.518, -0.89], [-3.777, 5.036, -0.89], [-1.259, 2.518, -0.89], [-1.259, 5.036, -0.89], [-8.812, 2.518, -0.89], [1.259, 2.518, -0.89], [1.259, 5.036, -0.89], [-2.518, 5.036, 0.0], [-5.036, 2.518, 0.0], [0.0, 5.036, 0.0], [-2.518, 2.518, 0.0], [0.0, 0.0, 0.0], [0.0, 2.518, 0.0], [-5.036, 5.036, 0.0], [-7.553, 2.518, 0.0], [-7.553, 5.036, 0.0], [-2.518, 6.294, 0.89], [-5.036, 3.777, 0.89], [-2.518, 1.259, 0.89], [-2.518, 3.777, 0.89], [0.0, 1.259, 0.89], [0.0, 3.777, 0.89], [-5.036, 6.294, 0.89], [-7.553, 3.777, 0.89], [-7.553, 6.294, 0.89], [-1.259, 3.777, 1.78], [-3.777, 1.259, 1.78], [1.259, 3.777, 1.78], [-1.259, 1.259, 1.78], [-6.294, 6.294, 1.78], [-8.812, 3.777, 1.78], [-3.777, 3.777, 1.78], [-3.777, 6.294, 1.78], [-6.294, 3.777, 1.78], [-1.259, 5.036, 2.67], [-3.777, 2.518, 2.67], [1.259, 5.036, 2.67], [-1.259, 2.518, 2.67], [-8.812, 2.518, 2.67], [1.259, 2.518, 2.67], [-3.777, 5.036, 2.67], [-6.294, 2.518, 2.67], [-6.294, 5.036, 2.67], [0.0, 2.518, 3.561], [0.0, 5.036, 3.561], [-7.553, 5.036, 3.561], [0.0, 0.0, 3.561], [-5.036, 5.036, 3.561], [-7.553, 2.518, 3.561], [-2.518, 2.518, 3.561], [-2.518, 5.036, 3.561], [-5.036, 2.518, 3.561], [-7.554, 3.784, 4.449], [-0.003, 1.259, 4.445], [-2.522, 1.252, 4.444], [-2.521, 6.282, 4.451], [-5.036, 3.789, 4.449], [-0.002, 3.777, 4.456], [-2.514, 3.785, 4.456], [-7.559, 6.292, 4.455], [-5.038, 6.286, 4.457], [-1.267, 1.253, 5.328], [-8.812, 3.784, 5.332], [-6.292, 3.794, 5.336], [-3.777, 3.786, 5.338], [-3.781, 1.247, 5.336], [1.255, 3.774, 5.348], [-6.303, 6.295, 5.349], [-3.778, 6.284, 5.344], [-1.254, 3.775, 5.354], [-3.778, 2.513, 6.18], [-6.299, 2.527, 6.179], [-8.832, 2.532, 6.208], [-1.248, 2.504, 6.209], [-8.789, 5.034, 6.247], [1.225, 5.035, 6.23], [-6.281, 5.042, 6.276], [-1.269, 5.032, 6.276], [-3.78, 5.032, 6.284], [-2.52, 2.505, 7.038], [-5.039, 2.518, 7.03], [-7.556, 2.539, 7.039], [-0.068, 0.017, 7.088], [0.044, 2.496, 7.105], [-7.52, 5.031, 7.185], [-0.02, 5.032, 7.182], [-5.032, 5.043, 7.206], [-2.525, 5.027, 7.205], [-0.018, 1.257, 8.001], [-2.514, 3.665, 8.019], [-5.046, 1.342, 8.013], [-7.563, 6.364, 8.037], [-7.541, 3.706, 8.042], [-2.526, 1.332, 8.028], [-5.026, 3.684, 8.029], [-5.037, 6.42, 8.029], [0.024, 3.701, 8.053], [-8.833, 3.402, 8.804], [-1.283, 3.293, 8.85], [-6.33, 6.796, 8.844], [-3.804, 1.659, 8.843], [-6.298, 1.694, 8.864], [-6.278, 3.344, 8.893], [-3.759, 3.341, 8.873], [-1.27, 1.644, 8.895], [1.317, 3.733, 8.952], [-0.3, 4.868, 10.158], [-5.358, 5.189, 10.149], [-8.508, 5.073, 10.428], [-2.964, 4.022, 10.69], [0.128, 0.278, 10.711], [-5.008, 1.867, 10.842], [-7.176, 3.231, 12.25], [-2.07, 1.991, 12.278], [-6.512, 6.068, 12.604], [-1.477, 4.895, 12.64], [0.8, 3.414, 12.96], [-4.239, 4.62, 13.008], [0.169, 0.699, 14.273], [-4.876, 1.969, 14.272], [-0.036, 5.559, 14.641], [-5.09, 6.78, 14.603], [-1.927, 3.384, 15.039], [-6.989, 4.628, 14.997], [0.832, 3.429, 16.344], [-4.185, 4.656, 16.321], [-1.061, 1.274, 16.758], [-6.086, 2.498, 16.702], [-3.768, 1.065, 17.092], [-8.822, 2.31, 17.078]]}}], "notes_on_the_results": {"notes": ["in 1 of its 4 cells the two crystals have mixed, so the interface isn't abrupt: the barrier there is that of the mixed layer found, and not of the contact's own crystal and face, and the interface energy includes the heat of that reaction, as far as this thin cell and short search let it go", "the search could add or remove atoms at the chemical potentials given, as if from a reservoir, and the interface energy includes what that gained; had the two crystals been their only source, with pure elements left over, the same cells would give 3.69 J/m², or less if those elements reacted in turn"]}, "run_times": ["structure search with the learned potential PET-MAD, 5 runs (170 to 225 atoms): 828 to 1,145 s each on 16 vCPUs (AMD EPYC, Intel Xeon).", "r²SCAN relaxation in our DFT code, 4 runs (170 to 225 atoms): 161 to 403 s each on 16 vCPUs (AMD EPYC).", "r²SCAN single point in our DFT code (211 atoms): 900 s on 16 vCPUs (Intel Xeon).", "r²SCAN single point in our DFT code, 3 runs (170 to 225 atoms): 305 to 472 s each on 16 vCPUs (AMD EPYC, Intel Xeon)."]}